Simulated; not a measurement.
{"formula": "CuGePS", "space_group": "R3m", "property": "point defect", "of": {"defect": "F on S's site"}, "method": {"name": "r²SCAN supercell at one k-point, searched from several starting structures in PBEsol, corrected for its size, and set against HSE06's band edges", "program": "VASP 6.6.1, with our DFT code for the band edges and the permittivity, and pydefect 0.10.1 for the correction", "known_error": "Twenty donors' levels were 0.15 eV from measured ones on average, but the seven deeper than 0.1 eV were 0.4 off and the worst 1.4; formation energies were 0.5 eV off for Schottky and Frenkel pairs, nearly all in halides, and a like calculation of neutral oxygen vacancies was 0.8 eV off; those tests had no host whose gap r²SCAN closes."}, "notes": ["F₂ is taken as no richer than at 1000 K and 1 bar, and all else is at 0 K.", "Only the nearest neighbours are listed, so longer bonds may be left out.", "The remaining notes are on the crystal's structure and ground state.", "r²SCAN puts Cu's and Ag's filled d levels too high, so such a compound's gap is typically 0.6 to 1.1 eV too narrow, and can close."], "caution": "Some of these results are doubtful; see the notes after them.", "values": {"host_band_gap_eV": 0.64, "stable_charges": [1, -1], "transition_levels": [{"charges": "+1/-1", "above_valence_band_eV": 0.45, "below_conduction_band_eV": 0.19}], "formation_energy_with_fermi_level_at_valence_band_top_eV": {"+1": 0.69, "-1": 1.6}, "formation_energy_with_fermi_level_in_mid_gap_eV": 1.01, "growth_for_these_energies": {"favours_the_defect": "most", "chemical_potentials_from_elements_at_0_K_eV": {"F": -3.3, "S": -0.86}, "in_equilibrium_with": ["elemental Ge", "solid CuGe₂P₃ from Alexandria", "solid Cu₂P from Alexandria", "solid PF₅ from the Materials Project"]}}, "structure": {"cell": {"a": 3.747, "c": 18.463}, "sites": [["Cu", "3a", 0, 0, 0], ["Ge", "3a", 0, 0, 0.4928], ["P", "3a", 0, 0, 0.8798], ["S", "3a", 0, 0, 0.3731]], "relaxed_in": "r²SCAN", "starting_structure": "a calculated one, made by putting other elements into a structure from the Materials Project or the Crystallography Open Database and relaxing it with the learned potential PET-OMat"}, "ground_state": {"method": "r²SCAN", "program": "our DFT code", "energy_above_hull_meV_per_atom": 0, "magnetic_order": "none"}, "notes_on_the_results": {"notes": ["Charges from +1 to −1 were calculated, in a supercell of 48 atoms whose images lie 9.9 Å apart. There, at one mean-value k-point, away from Γ, VASP relaxed nine defect structures with PBEsol, and then, with r²SCAN, the best at each charge that the defect held. A relaxation stops, often at its first step in the second functional, once it is predicted to gain under 4 meV more in the first or 8 meV in the second, and that gain is counted. One that runs out of steps may have up to 50 meV left. The size correction (after Kumagai and Oba) uses a static permittivity of 11.7 to 13.2 by axis, from our DFT code's perturbation theory with r²SCAN. That functional gives this crystal next to no gap, so the permittivity is a rough one, from a coarse k-mesh that avoids the points of high symmetry.", "Aligned by the mean electrostatic potential, HSE06's valence-band top lies 0.53 eV below r²SCAN's, and its conduction-band bottom 0.05 eV above r²SCAN's, whose gap is 0.06 eV with the supercell's settings. Unless it is said below, a deep level stays put while those edges move, so its depth changes by that edge's shift.", "The level (+1/−1) takes more than one electron at once (negative U), and there the charge 0 lies 0.16 eV higher by a hydrogen-like estimate.", "At a charge of +1, it has 1 Ge at 1.80 Å, where S had 1 Ge at 2.21 Å and 3 Cu at 2.28 Å (of which 3 Cu are now 2.85 to 2.91 Å away), and lies 0.5 Å off the site. At a charge of −1, it has 3 Cu at 2.15 Å, where S had 1 Ge at 2.21 Å and 3 Cu at 2.28 Å (of which 1 Ge is now 2.66 Å away), and lies 0.9 Å off the site."]}, "run_times": {"this_property": ["Our DFT code, r²SCAN single point, 2 runs (4 atoms): 5 s (108 k-points) and 19 s (2,916 k-points) on 4 vCPUs (AMD EPYC).", "Our DFT code, HSE06 single point with band energies, 2 runs (4 atoms, 196 k-points): 21 s (bands at 1 k-point) and 25 s (bands at 3 k-points) on 16 vCPUs (AMD EPYC).", "Our DFT code, HSE06 single point (4 atoms, 196 k-points): 13 s on 16 vCPUs (AMD EPYC).", "Our DFT code, r²SCAN single point with band energies (4 atoms, 256 k-points, bands at 4 k-points): 6 s on 4 vCPUs (AMD EPYC).", "Our DFT code, r²SCAN DFPT permittivity and Born charges with their ground state (4 atoms, 108 k-points): 81 s on 4 vCPUs (AMD EPYC).", "Our DFT code, r²SCAN DFPT Γ-point phonons with their ground state (4 atoms, 108 k-points): 3.5 min on 4 vCPUs (AMD EPYC).", "pydefect, finite-size charge corrections, 8 runs: 2 to 3 s each on 4 vCPUs, summing to 21 s.", "Its runs, timed or not, include those on the perfect crystal, and any on an element, but not those behind its hull of competing phases."]}}